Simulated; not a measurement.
{"title": "an adsorbed AlH taking H from the terrace, and leaving as AlH₂, on Al(111) with 9 H on the cell's terrace", "sort": "a metal adatom's uptake of a ligand, and its desorption", "process": "chemical etching, by neutral molecules or atoms in a vacuum, with no ions, light or solvent", "equation": "*AlH + *H → AlH₂(g)", "notation": "A star marks an atom or group that is bound to the metal, and (g) one molecule in the gas. The adatom is written with every ligand that touches it, whether or not that also touches the terrace.", "surface": "Al(111), with one Al adatom as *AlH, and 9 further H on the terrace in each cell (8.2 per nm²). A learned potential relaxed 240 arrangements, and DFT 3 of the lowest that have just those ligands on the adatom, a further H near it and a whole terrace. The lowest that kept those ligands and the terrace in DFT began the search for paths. But the energies count from a form that r²SCAN+rVV10 puts about 0.17 eV lower. It came from a later check, which compared the minima that DFT had already met with any new ones that a learned potential proposed and DFT relaxed, with the further H at any distance. Another may be lower still.", "series": [{"series": "A metal's adatom takes a ligand from the terrace and desorbs (the element that it takes: H; the atoms of that element that it already has: 1; its other ligands, which are O atoms: 0; the atoms of that element on the cell's terrace: 9)", "what_changes": "the metal and its face", "here": "Al on Al(111)"}, {"series": "A metal's adatom takes a ligand from the terrace and desorbs (the metal and its face: Al on Al(111); the atoms of that element that it already has: 1; its other ligands, which are O atoms: 0; the atoms of that element on the cell's terrace: 9)", "what_changes": "the element that it takes", "here": "H"}, {"series": "A metal's adatom takes a ligand from the terrace and desorbs (the metal and its face: Al on Al(111); the element that it takes: H; its other ligands, which are O atoms: 0; the atoms of that element on the cell's terrace: 9)", "what_changes": "the atoms of that element that it already has", "here": 1}, {"series": "A metal's adatom takes a ligand from the terrace and desorbs (the metal and its face: Al on Al(111); the element that it takes: H; the atoms of that element that it already has: 1; its other ligands, which are O atoms: 0)", "what_changes": "the atoms of that element on the cell's terrace", "here": 9}], "method": {"slab": "The slab was cut from the bulk crystal, with 4 atomic layers. The lowest 2 are held at the bulk's places. For this record DFT relaxed all but the 32 held atoms of the slab's 75 (Al₆₅H₁₀), in a periodic cell of 11.28 by 11.28 Å at 120° (1.10 nm²) that is 22.5 Å high.", "dft": "Plane-wave PAW DFT, with a cutoff of 510 eV (around which the plane waves fade out), a 3×3 mesh of k-points centred on Γ, Gaussian smearing of 0.2 eV and a dipole correction. Each gas is one molecule in a box, at the same cutoff. Structures were converged on r²SCAN+rVV10's own forces, to 0.03 eV/Å unless a doubt says otherwise, by our optimiser, in which a learned potential only chooses the next point. Each energy is then a single point with a search for lower electronic states, magnetic ones included. The values in rev-vdW-DF2 and RPBE are such single points on r²SCAN+rVV10's structures, and not those methods' own minima or saddles. RPBE has no dispersion term, so can put a state that dispersion binds, as it does a large adsorbed molecule, far too high.", "search": "Paths were searched with the potential PET-MAD (PET-MAD-S 1.6, learned from r²SCAN without spin), with D3(BJ) added. From 2 choices of reacting atoms it relaxed 467 poses with the bonds half made, tried to climb from 19 of them to saddles, and drove the bonds from 40 other starts, and found 52 paths, repeats included. The choices were of these sorts: with H pulled along the terrace; with H pulled off the terrace. 5 of the lowest paths were then tried in DFT. Each saddle has a negative curvature in DFT, and was followed down on both sides. A lower path, or another reaction altogether, may exist. Beside those counts, a second search from 50 new starts, with another learned potential, offered DFT one further path. The path from those searches leaves out a move of over 1 Å on the terrace. So a learned potential tried 259 hops, turns and uptakes, in search of a whole route, with any minima that the terrace's symmetry or an exchange of like atoms relates taken as one. DFT sized 3 routes, by a few steps of relaxation at new minima, and across the proposed modes of new saddles. The record gives the best that DFT then followed, with each saddle converged and followed down on both sides. Not every saddle's vibrations were calculated, and at those without, only a few directions were tested for a second negative curvature.", "zero_point_terms": "They are harmonic, from the vibrations of 10 atoms at and around the reacting bonds, with all the others held.", "warnings": "The optimiser's points go through the program's interface for dynamics, which can warn of a trajectory's energy whenever the search jumps to an unrelated structure. A real change of electronic state at a given structure shows against its single point, and is then listed as a doubt."}, "known_errors": ["This sort of step hasn't been checked against measurements. In a related check of 14 measured bonds of H, O, Cl and I atoms to metals, r²SCAN+rVV10 overbound by a mean 12% (28% in the four with a halogen), where RPBE erred by 5%.", "In 25 such steps whose site and path were searched again, from other seeds and harder, the barrier moved by a mean 0.09 eV (16%). It fell by 0.1 to 0.2 eV in four, and rose by 0.1 to 0.5 eV in six. ", "Energies are electronic ones, extrapolated to no smearing, with no zero-point, thermal or entropy terms and no spin–orbit coupling. They hold for this slab and coverage, and the slab's size wasn't varied for this case.", "The adatom stands for one that a step edge, an ion or earlier etching has supplied, and the cost of making it isn't included. Real metals often etch through a thicker reacted layer, or as dimers and trimers, which weren't calculated."], "doubts": ["The leaving molecule has an open shell, for which semilocal DFT without spin–orbit coupling is less sure. That bears only on the energies to the gas.", "Some of these results are doubtful; see the notes after them."], "reacting_bonds": {"mechanism_searched": "The adatom binds one more H, which may also stay bound to the terrace. The path ends at the adsorbed AlH₂, if that has a minimum, and the desorption is then given only as an energy.", "bonds_to_form": ["Al65–H67"], "bonds_free_to_break_or_stay": ["Al50–H67"]}, "outcome": "Three saddles were found on the path. The step's largest rise is from the path's end to the products apart. The barrier's saddle is that of the approach across the terrace, with the new bond's atoms still 2.7 Å apart. At the path's end the new ligand is on 1 terrace atom.", "values": [{"quantity": "barrier", "definition": "The energy of saddle 3 less that of the surface before the step. It's the path's largest rise from a minimum to a later saddle. Each method takes its own largest such value, among the sound states that it calculated, so in rev-vdW-DF2 it's from the surface before the step to saddle 1; and in RPBE it's from the surface before the step to saddle 2.", "eV": {"r²SCAN+rVV10": 0.07, "rev-vdW-DF2": 0.11, "RPBE": 0.09}, "agreement": "The slab's 2 methods with dispersion span 0.04 eV.", "zero_point_term_to_add_eV": {"r²SCAN+rVV10": -0.01}}, {"quantity": "reverse barrier", "definition": "The energy of saddle 3 less that of the path's end. It's the largest such rise on the way back from the path's end, from a minimum that has the new bond, and before any clearly lower one that lacks it. Each method takes its own largest such value, among the sound states that it calculated, so in RPBE it's from the path's end to saddle 2.", "eV": {"r²SCAN+rVV10": 0.52, "rev-vdW-DF2": 0.41, "RPBE": 0.47}, "agreement": "The slab's 2 methods with dispersion span 0.11 eV, or 21% of r²SCAN+rVV10's value.", "zero_point_term_to_add_eV": {"r²SCAN+rVV10": -0.05}}, {"quantity": "largest rise", "definition": "Each method's own largest rise from one state to a later one, between the reactants and the products, among the states that it calculated. In r²SCAN+rVV10 it's from the path's end to the products apart.", "eV": {"r²SCAN+rVV10": 2.33, "rev-vdW-DF2": 2.14, "RPBE": 1.74}, "agreement": "The slab's 2 methods with dispersion span 0.19 eV, or 8% of r²SCAN+rVV10's value.", "zero_point_term_to_add_eV": {"r²SCAN+rVV10": -0.13}}, {"quantity": "reaction energy", "definition": "The energy of the products apart less that of the surface before the step. It's negative where the step releases energy. The surface after is the lowest of 6 relaxed forms.", "eV": {"r²SCAN+rVV10": 1.87, "rev-vdW-DF2": 1.83, "RPBE": 1.36}, "agreement": "The slab's 2 methods with dispersion agree on the sign, and span 0.04 eV, or 2% of r²SCAN+rVV10's value. RPBE, without dispersion, has the same sign as r²SCAN+rVV10.", "zero_point_term_to_add_eV": {"r²SCAN+rVV10": -0.09}}, {"quantity": "reaction energy before anything leaves", "definition": "The energy of the path's end less that of the surface before the step. The path's end may not be the adsorbed product's lowest form.", "eV": {"r²SCAN+rVV10": -0.45, "rev-vdW-DF2": -0.31, "RPBE": -0.38}, "agreement": "The slab's 2 methods with dispersion agree on the sign, and span 0.14 eV, or 31% of r²SCAN+rVV10's value. RPBE, without dispersion, has the same sign as r²SCAN+rVV10.", "zero_point_term_to_add_eV": {"r²SCAN+rVV10": 0.03}}, {"quantity": "desorption energy of what leaves", "definition": "The energy of the products apart less that of the path's end. It includes the surface's relaxation afterwards, and no barrier to it was searched for. The path's end may not be the adsorbed product's lowest form.", "eV": {"r²SCAN+rVV10": 2.33, "rev-vdW-DF2": 2.14, "RPBE": 1.74}, "agreement": "The slab's 2 methods with dispersion agree on the sign, and span 0.19 eV, or 8% of r²SCAN+rVV10's value. RPBE, without dispersion, has the same sign as r²SCAN+rVV10.", "zero_point_term_to_add_eV": {"r²SCAN+rVV10": -0.13}}, {"quantity": "reaction energy to the lowest adsorbed product found", "definition": "The energy of the lowest adsorbed product found, less that of the surface before the step. It came from a later check, which compared the minima that DFT had already met with any new ones that a learned potential proposed and DFT relaxed. No path to it is given. In it the adatom is on 3 terrace atoms, and has H at 1.58 Å (clear of the terrace) and H at 1.71 Å (on 1 terrace atom).", "eV": {"r²SCAN+rVV10": -0.57, "rev-vdW-DF2": -0.43, "RPBE": -0.49}, "agreement": "The slab's 2 methods with dispersion agree on the sign, and span 0.14 eV, or 25% of r²SCAN+rVV10's value. RPBE, without dispersion, has the same sign as r²SCAN+rVV10."}, {"quantity": "desorption energy from the lowest adsorbed product found", "definition": "The energy of the products apart less that of this adsorbed product. No barrier to it was searched for.", "eV": {"r²SCAN+rVV10": 2.44, "rev-vdW-DF2": 2.26, "RPBE": 1.84}, "agreement": "The slab's 2 methods with dispersion agree on the sign, and span 0.18 eV, or 7% of r²SCAN+rVV10's value. RPBE, without dispersion, has the same sign as r²SCAN+rVV10."}], "rate_constants": {"about": "log₁₀ of rates in s⁻¹ over one saddle at one site, by harmonic transition-state theory. Each takes its method's energies, and r²SCAN+rVV10's quantum vibrations of the atoms that the zero-point terms cover, with those under 50 cm⁻¹ raised to that. The spread is that of the methods with dispersion. It isn't the whole error, since tunnelling, other paths, anharmonic motion and the other atoms' entropy are left out. None is given where a barrier is too low for the theory, or from a molecule that the method binds by under 3kT. They haven't been checked against measurements, and aren't rates of growth or etching.", "tables": [{"of": "From the surface before the step over saddle 3. The products lie above this saddle, so the whole step can be far slower.", "rates": [{"celsius": 25, "log10_per_second": {"r²SCAN+rVV10": 11.5, "rev-vdW-DF2": 11.0, "RPBE": null}, "spread_in_decades": 0.5}, {"celsius": 250, "log10_per_second": {"r²SCAN+rVV10": 12.0, "rev-vdW-DF2": 11.7, "RPBE": null}, "spread_in_decades": 0.3}, {"celsius": 600, "log10_per_second": {"r²SCAN+rVV10": 12.3, "rev-vdW-DF2": 12.1, "RPBE": null}, "spread_in_decades": 0.2}]}, {"of": "Backwards from the path's end over saddle 3. In RPBE another of the path's rises is larger, so there the step can be slower than this.", "rates": [{"celsius": 25, "log10_per_second": {"r²SCAN+rVV10": 4.6, "rev-vdW-DF2": 6.6, "RPBE": 6.3}, "spread_in_decades": 2.0}, {"celsius": 250, "log10_per_second": {"r²SCAN+rVV10": 8.2, "rev-vdW-DF2": 9.3, "RPBE": 9.2}, "spread_in_decades": 1.1}, {"celsius": 600, "log10_per_second": {"r²SCAN+rVV10": 10.2, "rev-vdW-DF2": 10.8, "RPBE": 10.7}, "spread_in_decades": 0.6}]}]}, "notes": ["In the surface after the step the other adsorbed H atoms are in the lowest arrangement that was relaxed for this record, so the energies to the gas include their rearranging."], "states": {"about": "All of these are r²SCAN+rVV10's, unless a key names another method. An atom's number is its place in the cell, and a bonded neighbour is any atom within about 1.3 times the sum of the covalent radii, which at a saddle can be a mere contact. Energies count from the surface before the step, with any arriving gas far away. An imaginary wavenumber is from DFT's curvature along a direction that the optimiser's model gave, so its size is a lower limit. Stiff vibrations are the harmonic ones above 1300 cm⁻¹, of the atoms around the reacting bonds alone. Bader's charges are left out where their basins were doubtful, and on a slab with covalent bonds between like atoms, where their signs can mislead. Löwdin's are on another scale, and are too positive by the electrons that their orbitals miss, as their mean shows. Atoms' moments are Hirshfeld's. Where a molecule has no bound empty level, its LUMO is a state of its box. The dipole is the whole cell's, and is positive where its positive end is on top.", "in_order": [{"state": "the surface before the step", "is": "a minimum", "energy_eV": 0.0, "lengths_Å": {"Al65–H67": 3.09, "Al50–H67": 1.7}, "stiff_vibrations_per_cm": [1301, 1886], "bonded_neighbours_Å": {"Al50": "H67 1.70, H70 1.81, H73 1.83, Al55 2.71, Al62 2.73, Al49 2.81, Al51 2.82, Al34 2.86, Al38 2.94", "Al65": "H66 1.59, Al53 2.57, Al49 2.58, Al52 2.78, Al54 2.81", "H67": "Al50 1.70, Al49 1.83"}, "loewdin_charges_e": {"Al50": 0.33, "Al65": 0.27, "H67": -0.12, "mean of all atoms": 0.05}, "work_function_eV": 4.54, "dipole_e_Å": -0.23}, {"state": "the path's start", "is": "a minimum", "energy_eV": 0.0, "lengths_Å": {"Al65–H67": 3.09, "Al50–H67": 1.7}}, {"state": "saddle 1", "is": "a saddle", "energy_eV": 0.07, "lengths_Å": {"Al65–H67": 3.06, "Al50–H67": 1.7}, "angles_deg": {"Al50–H67–Al65": 131}, "imaginary_wavenumber_per_cm": 299, "bonded_neighbours_Å": {"Al50": "H67 1.70, H70 1.82, H73 1.84, 9 Al at 2.73 to 3.11", "Al65": "H66 1.59, Al53 2.56, Al49 2.57, Al52 2.81, Al54 2.82", "H67": "Al50 1.70, Al49 1.87"}, "loewdin_charges_e": {"Al50": 0.31, "Al65": 0.27, "H67": -0.12, "mean of all atoms": 0.05}, "work_function_eV": 4.51, "dipole_e_Å": -0.21, "other_bonds_since_the_reactants": "Al58–H74 formed, and Al60–H75 parted"}, {"state": "intermediate 1", "is": "a minimum", "energy_eV": 0.04, "lengths_Å": {"Al65–H67": 3.05, "Al50–H67": 1.69}, "other_bonds_since_the_reactants": "Al51–H70 and Al58–H74 formed, and Al60–H75 parted"}, {"state": "saddle 2", "is": "a saddle", "energy_eV": 0.07, "lengths_Å": {"Al65–H67": 3.06, "Al50–H67": 1.63}, "angles_deg": {"Al50–H67–Al65": 131}, "imaginary_wavenumber_per_cm": 239, "bonded_neighbours_Å": {"Al50": "H67 1.63, H70 1.86, H73 1.86, 9 Al at 2.71 to 3.12", "Al65": "H66 1.59, Al49 2.56, Al53 2.57, Al54 2.80, Al52 2.84", "H67": "Al50 1.63"}, "loewdin_charges_e": {"Al50": 0.27, "Al65": 0.28, "H67": -0.13, "mean of all atoms": 0.05}, "work_function_eV": 4.56, "dipole_e_Å": -0.24, "other_bonds_since_the_reactants": "Al51–H70 and Al58–H74 formed, and Al49–H67 and Al60–H75 parted"}, {"state": "intermediate 2", "is": "a minimum", "energy_eV": 0.01, "lengths_Å": {"Al65–H67": 3.28, "Al50–H67": 1.61}, "other_bonds_since_the_reactants": "Al51–H70 and Al58–H74 formed, and Al49–H67 and Al60–H75 parted"}, {"state": "saddle 3", "is": "a saddle", "energy_eV": 0.07, "lengths_Å": {"Al65–H67": 2.71, "Al50–H67": 1.62}, "angles_deg": {"Al50–H67–Al65": 105}, "imaginary_wavenumber_per_cm": 84, "stiff_vibrations_per_cm": [1665, 1897], "bonded_neighbours_Å": {"Al50": "H67 1.62, H73 1.89, H70 1.93, Al62 2.79, Al49 2.87, Al61 2.92, Al54 3.01, Al55 3.08, Al51 3.08, Al34 3.17", "Al65": "H66 1.58, Al49 2.56, Al54 2.64, Al53 2.68", "H67": "Al50 1.62"}, "loewdin_charges_e": {"Al50": 0.3, "Al65": 0.36, "H67": -0.16, "mean of all atoms": 0.05}, "work_function_eV": 4.59, "dipole_e_Å": -0.26, "other_bonds_since_the_reactants": "Al51–H70 and Al58–H74 formed, and Al49–H67, Al52–Al65 and Al60–H75 parted"}, {"state": "the path's end", "is": "a minimum", "energy_eV": -0.45, "lengths_Å": {"Al65–H67": 1.7, "Al50–H67": 1.77}, "stiff_vibrations_per_cm": [1486, 1898], "bonded_neighbours_Å": {"Al50": "H67 1.77, H73 1.88, H70 1.94, 10 Al at 2.74 to 3.05", "Al65": "H66 1.58, H67 1.70, Al49 2.60, Al54 2.61, Al50 2.74", "H67": "Al65 1.70, Al50 1.77"}, "loewdin_charges_e": {"Al50": 0.34, "Al65": 0.38, "H67": -0.14, "mean of all atoms": 0.05}, "work_function_eV": 4.48, "dipole_e_Å": -0.19, "other_bonds_since_the_reactants": "Al49–Al53, Al50–Al65, Al51–H70 and Al58–H74 formed, and Al49–H67, Al52–Al65, Al53–Al65 and Al60–H75 parted"}, {"state": "the surface after the step", "is": "a minimum", "bonded_neighbours_Å": {"Al50": "9 Al at 2.75 to 2.89"}, "loewdin_charges_e": {"Al50": 0.08, "mean of all atoms": 0.05}, "work_function_eV": 4.65, "dipole_e_Å": -0.34}, {"state": "the leaving gas", "is": "a molecule of AlH₂", "lengths_Å": {"Al65–H67": 1.6}, "stiff_vibrations_per_cm": [1830, 1868], "bonded_neighbours_Å": {"Al65": "H67 1.60, H66 1.60", "H67": "Al65 1.60"}, "bader_charges_e": {"Al65": 1.48, "H67": -0.74}, "loewdin_charges_e": {"Al65": 0.49, "H67": -0.18, "mean of all atoms": 0.04}, "moments_muB": {"molecule": 1.0, "Al65": 0.83}, "homo_lumo_gap_eV": {"r²SCAN+rVV10": 2.27}}]}, "structures": {"about": "Positions in Å of the reacting groups and the atoms that hold them, with the vacuum along +z. The minima and saddles are r²SCAN+rVV10's. The slab is periodic in its plane, so two bonded atoms may be printed a cell apart.", "the path's start": "Al49 -0.36 6.72 13.04; Al50 -1.57 9.24 13.25; Al52 1.45 4.38 12.94; Al53 3.21 6.43 12.74; Al54 1.61 8.68 12.94; Al65 1.57 6.51 14.72; H66 1.73 6.47 16.30; H67 -1.13 7.91 14.19", "saddle 1": "Al49 -0.37 6.62 13.09; Al50 -1.56 9.09 13.11; Al52 1.43 4.37 12.97; Al53 3.18 6.48 12.72; Al54 1.52 8.71 12.93; Al65 1.60 6.55 14.74; H66 1.79 6.53 16.31; H67 -1.10 7.90 14.24", "saddle 2": "Al49 -0.30 6.54 12.96; Al50 -1.62 9.05 13.17; Al52 1.47 4.36 12.97; Al53 3.16 6.50 12.74; Al54 1.48 8.74 12.95; Al65 1.55 6.58 14.73; H66 1.67 6.56 16.32; H67 -1.02 8.24 14.45", "saddle 3": "Al49 -0.16 6.45 12.80; Al50 -1.50 8.89 13.50; Al52 1.47 4.26 12.89; Al53 2.97 6.53 12.88; Al54 1.44 8.90 12.87; Al65 1.24 7.14 14.83; H66 1.26 7.04 16.41; H67 -0.98 8.69 15.02", "the path's end": "Al49 -0.03 6.43 12.95; Al50 -1.50 8.94 13.22; Al52 1.47 4.18 12.83; Al53 2.88 6.52 12.85; Al54 1.48 8.92 12.89; Al65 0.31 7.97 15.02; H66 0.70 7.79 16.55; H67 -1.15 8.84 14.95"}, "notes_on_the_results": {"doubts": ["By saddle 1, Al58–H74 formed, and Al60–H75 parted too. The equation doesn't show that, and the energies include it."]}, "run_times": ["search for an adatom's site with the learned potential PET-MAD and D3(BJ), 2 runs (75 atoms): 751 to 923 s each on 16 vCPUs (AMD EPYC).", "r²SCAN+rVV10 relaxation, with the learned potential PET-MAD choosing the steps, 19 runs (72 to 75 atoms): 43 to 249 s each on 16 vCPUs (AMD EPYC, AMD EPYC 9755, Intel Xeon, Intel Xeon 6975P-C, Intel Xeon Platinum 8488C).", "r²SCAN+rVV10 single point, with a search for lower electronic states, 25 runs (72 to 75 atoms): 95 to 595 s each on 16 vCPUs (AMD EPYC, AMD EPYC 9755, Intel Xeon, Intel Xeon 6975P-C, Intel Xeon Platinum 8375C).", "r²SCAN+rVV10 relaxations of a molecule in the DFT code, from several shapes and spins (3 atoms): 449 s on 8 vCPUs (AMD EPYC).", "starts for a second search with the learned potential PET-MAD and D3(BJ), 2 runs (75 atoms): 164 to 256 s each on 8 vCPUs (AMD EPYC).", "searches for saddles and their ends with a learned potential, and not DFT, 7 runs (75 atoms): 27 to 181 s each on one shared H100.", "single points on a second search's paths with the learned potential PET-MAD and D3(BJ), 2 runs (75 atoms): 45 to 92 s each on 4 vCPUs (AMD EPYC).", "search for the step's paths with the learned potential PET-MAD and D3(BJ), 2 runs (75 atoms): 359 to 1,717 s each on 16 vCPUs (AMD EPYC).", "r²SCAN+rVV10 search for saddles and their ends in the DFT code, with the learned potential PET-MAD choosing the steps, 2 runs (75 atoms): 753 to 2,270 s each on 16 vCPUs (AMD EPYC, AMD EPYC 9755).", "relaxations with the learned potential PET-MAD and D3(BJ) (72 atoms): 1,239 s on 8 vCPUs (AMD EPYC).", "r²SCAN+rVV10 relaxation of a molecule in the DFT code, with the learned potential PET-MAD choosing the steps, 2 runs (3 atoms): 48 to 86 s each on 8 vCPUs (AMD EPYC).", "r²SCAN+rVV10 single point of a molecule in the DFT code, with a search for lower electronic states, 2 runs (3 atoms): 34 to 38 s each on 8 vCPUs (AMD EPYC).", "rev-vdW-DF2 single point of a molecule in the DFT code, with a search for lower electronic states (3 atoms): 25 s on 8 vCPUs (AMD EPYC).", "RPBE single point of a molecule in the DFT code, with a search for lower electronic states (3 atoms): 14 s on 8 vCPUs (AMD EPYC).", "rev-vdW-DF2 single point, with a search for lower electronic states, 2 runs (75 atoms): 129 to 130 s each on 16 vCPUs (AMD EPYC 9755).", "RPBE single point, with a search for lower electronic states, 2 runs (75 atoms): 101 to 105 s each on 16 vCPUs (AMD EPYC 9755).", "rev-vdW-DF2 single points on 3 structures in the DFT code, with a search for lower electronic states (75 atoms): 653 s on 16 vCPUs (Intel Xeon).", "RPBE single points on 3 structures in the DFT code, with a search for lower electronic states (75 atoms): 253 s on 16 vCPUs (AMD EPYC).", "r²SCAN+rVV10 force constants by finite differences in the DFT code, 7 runs (72 to 75 atoms): 440 to 787 s each on 16 vCPUs (AMD EPYC, AMD EPYC 9755).", "r²SCAN+rVV10 force constants by finite differences in the DFT code (3 atoms): 108 s on 8 vCPUs (AMD EPYC).", "relaxations with a learned potential, and not DFT (75 atoms): 1 s on one shared H100.", "r²SCAN+rVV10 rough relaxation of a proposed saddle across its mode in the DFT code, with the learned potential PET-MAD choosing the steps, 8 runs (75 atoms): 50 to 108 s each on 16 vCPUs (AMD EPYC 9755).", "r²SCAN+rVV10 rough relaxation of a proposed minimum in the DFT code, with the learned potential PET-MAD choosing the steps, 5 runs (75 atoms): 55 to 87 s each on 16 vCPUs (AMD EPYC 9755, Intel Xeon 6975P-C).", "rev-vdW-DF2 single points on 5 structures in the DFT code, with a search for lower electronic states (75 atoms): 626 s on 16 vCPUs (AMD EPYC 9755).", "RPBE single points on 5 structures in the DFT code, with a search for lower electronic states (75 atoms): 490 s on 16 vCPUs (AMD EPYC 9755)."]}